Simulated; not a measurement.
{"fragment": "CH3CHI", "formula": "C2H4I", "covered_by": "(MeCp)*, 3 in the cell, or 1.9 a nm²", "abbreviations": {"MeCp": "methylcyclopentadienyl, C6H7"}, "face": "Ru(0001)", "about": "Part of a network of reactions for the thermal atomic layer deposition of Ru on itself. The slab was cut from the crystal at rev-vdW-DF2's lattice (a = 2.711, c = 4.276 Å), and is 6.4 Å thick, with its lowest 50% of atoms held. In rev-vdW-DF2's tests of this slab with Cl, CO and an adatom, a finer k-mesh than the energies' moved an energy of adsorption by up to 0.01 eV (0.5%), a wider cell (where the site was the same) by 0.01 eV (0.6%), and more held layers by 0.07 eV (3.3%), where the percentages are of those energies' mean size.", "method": "Plane-wave PAW DFT in our DFT code. rev-vdW-DF2 made the structures and vibrations, from starts that learned potentials proposed, and r²SCAN+rVV10, optB88-vdW and RPBE are single points on those structures. optB88-vdW is close kin to rev-vdW-DF2, so their agreement shows little. RPBE has no dispersion, so it binds large fragments too weakly, to the slab and to each other. A star marks what is adsorbed. Energies are electronic, with no zero-point energy unless they say so. PET-MAD ran with D3 dispersion. The slab is Ru100, with its lowest 50 atoms held, in a cell of 1.59 nm² by 22.5 Å, with a dipole correction. Its k-mesh is 2×2 shifted for structures and 3×3 shifted for energies, which are extrapolated from a Gaussian smearing of 0.2 eV. Each energy had a search for lower electronic states. rev-vdW-DF2's also tested for a magnet, and the other methods have spin only where it found one. In a bond or a structure the slab's atoms are marked (s) and the layer's (l), and z is from the slab's highest atom under the layer alone. Atoms count as bonded within 1.22 times the sum of their covalent radii plus 0.1 Å, and hollows of different stacking aren't told apart. Wavenumbers are with the slab held still, so by the reduced mass the stretch of a bond to one of its atoms is too low, by up to about half where that atom is much the lighter. The layer is held still too, so the stretch of a heavy atom's bond to one of its light atoms can be several times too low. The layer's copies are spectators, and whatever the equation names is added to them. Every structure has that same count, which stay whole on the slab but are arranged anew, and its energy is taken against the layer alone, as its own search arranged it, which needn't be the lowest way. What is added can squeeze the spectators into the rest of a small cell, which can cost more than on a wide face at this coverage. Only a metal atom that is added, bare or in a complex, may bond to spectators, and not if one of its ligands is their like. Any other bond to one counts as another species, and so as another step. Whether such a layer would form, or last at a process's temperature, isn't tested here.", "the_layer_alone_in_rev-vdW-DF2": {"copies_by_their_bonds": {"C to 1 Ru (×5)": 2, "C to 1 Ru (×4); C to 2 Ru": 1}}, "known_errors": ["Against 9 binding energies of H, O and small molecules on Ru, Rh and Ir, derived from measurements, the mean absolute error was 0.33 eV (29% of the mean size) in rev-vdW-DF2, 0.49 (43%) in r²SCAN+rVV10, 0.33 (29%) in optB88-vdW and 0.29 (25%) in RPBE. In rev-vdW-DF2, all of them were too strong. RPBE's error is mostly that of NH₃ and two alkanes, which it binds too weakly or not at all. In rev-vdW-DF2, 7 differences between them of over 0.2 eV (0.61 on average) were 25% off, and 100% had the right sign. So rev-vdW-DF2 missed our pass mark (0.2 eV and 25%, with differences under 50% off and 85% right in sign). Trends between faces are barely tested. No measured case had a halogen, a precursor or a large ligand, or was on Mo or a compound.", "That check is of clean faces. Among spectators only two values were checked, water's binding among O on Ru and CO's barrier to burning among O on Rh (with 0.44 of a layer, against the measured 0.5), and the mean absolute error was 0.18 eV (20% of the mean size) in rev-vdW-DF2, 0.33 (37%) in r²SCAN+rVV10, 0.18 (21%) in optB88-vdW and 0.27 (30%) in RPBE. These are too few for a pass.", "A lower arrangement may exist. A fragment that is no step's reactant has seldom had such a start.", "Of 161 random states and tops on covered faces, a search twice as long from another seed found one lower by over 0.1 eV for 29 (18%), by 1.12 eV at most, and only a higher one for 25. It found one for 1 of the 2 that had none.", "In 14 random cases with no spin in the narrower cells, VASP's r²SCAN+rVV10 gave the saddles' heights over their two ends within 0.008 eV of this program's on average (1.0% of their mean size), and 0.04 eV at worst."], "search": "The learned potential PET-MAD relaxed 73 starts, and then 32 changes to the lowest. Some were set aside, as it broke up (31 starts); it bonded to a spectator (3 starts); a spectator broke up (1 start). Another learned potential relaxed the lowest again. DFT relaxed 4 of the proposed structures.", "reaction": "2 CH4(g) + HI(g) → CH3CHI* + 2.5 H2(g)", "its_energy_eV": {"covered": {"rev-vdW-DF2": 2.03, "r²SCAN+rVV10": 2.14, "optB88-vdW": 1.99, "RPBE": 3.39, "range": "1.40 eV, 59% of their mean size (0.15 eV without RPBE)", "signs": "agree"}, "clean": {"rev-vdW-DF2": 1.88, "r²SCAN+rVV10": 1.93, "optB88-vdW": 2.0, "RPBE": 3.33}}, "rise_from_the_clean_face_eV": {"rev-vdW-DF2": 0.15, "r²SCAN+rVV10": 0.21, "optB88-vdW": -0.01, "RPBE": 0.07, "range": "0.22 eV, 200% of their mean size (0.22 eV without RPBE)", "signs": "too near zero to tell"}, "in_rev-vdW-DF2": {"bonded": "H to 1 Ru; I to 3 Ru", "bonded_on_the_clean_face": "C to 1 Ru; H to 1 Ru (×2); I to 3 Ru", "bonds_to_the_slab_Å": {"H2–Ru(s)": [2.0], "I7–Ru(s)": [2.77, 2.79, 3.06]}, "own_bonds_Å": {"C1–H2": 1.21, "C1–H3": 1.1, "C1–H4": 1.1, "C1–C5": 1.44, "C5–H6": 1.1, "C5–I7": 2.17}, "bader_charge_e": -0.15, "bader_charges_e": {"C1": -0.01, "H2": -0.03, "H3": 0.02, "H4": 0.02, "C5": -0.3, "H6": 0.01, "I7": 0.14}, "work_function_eV": {"the_layer_alone": 3.84, "with_it": 3.91}, "wavenumbers_cm-1": "44 46 59 95 124 150 263 376 410 602 854 924 1072 1145 1176 1284 1389 1811 2926 2979 2997", "to_the_nearest_spectators_Å": ["H4–H(l) 2.48", "H6–H(l) 2.60", "I7–H(l) 3.69"], "structure_Å": "C1 0.00 0.00 2.96; H2 -0.06 0.49 1.86; H3 0.65 0.71 3.50; H4 0.53 -0.95 2.78; C5 -1.30 -0.14 3.56; H6 -1.84 0.78 3.84; I7 -2.65 -1.27 2.29; Ru(s) -0.15 0.20 -0.12; Ru(s) -4.26 -2.20 -0.14; Ru(s) -1.52 -2.19 -0.07; Ru(s) -2.89 0.15 -0.10; H(l) 2.99 -0.88 2.46; H(l) -2.46 2.75 2.27; H(l) -5.06 -4.04 2.56"}, "notes": ["Some of the clean face's values are from a cell of another width."], "doubts": ["Some of these results are doubtful; see the notes after them."], "notes_on_the_results": {"doubts": ["In rev-vdW-DF2 2 of 4 starts of CH3CHI* didn't stay as they were. The lowest of those became CH3CH* + I*, 3.29 eV below the given state, which may be short-lived.", "In rev-vdW-DF2 1 of 3 starts of CH3CHI* on the clean face didn't stay as they were. The lowest of those became CH3CH* + I*, 3.35 eV below the given state, which may be short-lived."]}, "run_times": ["a search for a fragment's layers with the learned potential PET-MAD (217 atoms): 6,153 s on 16 vCPUs (AMD EPYC).", "anneals by molecular dynamics, and relaxations with a learned potential, and not DFT (139 atoms): 61 s on one shared H100.", "relaxations with a learned potential, and not DFT, 2 runs (139 to 146 atoms): 2 to 3 s each on one shared H100.", "rev-vdW-DF2 relaxation of a slab in our DFT code, 8 runs (139 to 146 atoms): 289 to 1,191 s each on 16 vCPUs (AMD EPYC, Intel Xeon).", "rev-vdW-DF2 single point on a slab in our DFT code, with a search for lower electronic states, 4 runs (139 to 146 atoms): 71 to 2,783 s each on 16 vCPUs (AMD EPYC, Intel Xeon).", "a search for a fragment's poses with the learned potential PET-MAD (107 atoms): 808 s on 16 vCPUs (AMD EPYC).", "a search for a fragment's poses among spectators with the learned potential PET-MAD (146 atoms): 845 s on 16 vCPUs (AMD EPYC).", "r²SCAN+rVV10 single point on a slab in our DFT code, with a search for lower electronic states, 2 runs (139 to 146 atoms): 377 to 657 s each on 16 vCPUs (AMD EPYC, Intel Xeon).", "optB88-vdW single point on a slab in our DFT code, with a search for lower electronic states, 2 runs (139 to 146 atoms): 127 to 137 s each on 16 vCPUs (Intel Xeon).", "RPBE single point on a slab in our DFT code, with a search for lower electronic states, 2 runs (139 to 146 atoms): 64 to 120 s each on 16 vCPUs (AMD EPYC, Intel Xeon).", "rev-vdW-DF2 force constants of an adsorbate by finite differences in our DFT code, 2 runs (146 atoms): 744 to 831 s each on 16 vCPUs (AMD EPYC, Intel Xeon)."]}